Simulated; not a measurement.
{"formula": "La3SbPN", "space_group": "P2_1/m", "property": "plasma frequency and Fermi velocity", "method": {"name": "r²SCAN+rVV10", "program": "The DFT code and BoltzTraP2 26.3.1", "known_error": "In our tests on 28 metals, its plasma frequencies missed the measured ones by 13% in the median and were mostly too high, most of all in the magnets Fe and FeSn, at 1.7 and 2.6 times the measured."}, "caution": "Some of these results are doubtful; see the notes after them.", "structure": {"cell": {"a": 8.944, "b": 4.352, "c": 9.566, "beta": 103.56}, "sites": [["La", "2e", 0.0646, 0.25, 0.3372], ["La", "2e", 0.334, 0.25, 0.9772], ["La", "2e", 0.6023, 0.25, 0.3409], ["Sb", "2e", 0.6945, 0.25, 0.7307], ["P", "2e", 0.1582, 0.25, 0.644], ["N", "2e", 0.5893, 0.25, 0.1045]], "relaxed_in": "r²SCAN+rVV10", "starting_structure": "a calculated one from the Alexandria database"}, "values": {"plasma_frequency_eV": null, "rms_fermi_velocity_1e5_m_per_s": null, "resistivity_times_mean_free_path_1e-16_ohm_m2": null}, "ground_state": {"method": "r²SCAN+rVV10", "program": "dft", "energy_above_hull_meV_per_atom": 108, "magnetic_order": "none"}, "notes_on_the_results": {"notes": ["BoltzTraP2 interpolated the bands from 9329 irreducible k-points. The sums over the Fermi surface are at 300 K, without spin–orbit coupling. The plasma frequency is Drude's, unscreened. All electrons are taken to have one mean free path λ, which isn't calculated. Correlations that make electrons heavier are left out. The figures below failed a check, so they are only a guide, and aren't given as values.", "The plasma frequency is 0.44 eV along b, 0.20 along a and 0.04 normal to the ab plane, with a root mean square of 0.28. The root-mean-square velocity is 3.05 × 10⁵ m/s. On their own k-mesh, these sums have 0.010 states per eV and atom at the Fermi level.", "The resistivity times λ is 952 × 10⁻¹⁶ Ω m² along b, 3100 along a and 46000 normal to the ab plane, with a harmonic mean of 2100. A product of over 999 isn't given as a value, since it is only rough, and the k-mesh's noise can make it far too low.", "With under 0.02 states per eV and atom at the Fermi level the sums are unsure, since the k-meshes may miss or misjudge such small pockets of carriers. The valence and conduction bands overlap by next to nothing, if at all, so the number of carriers depends strongly on the temperature.", "A plasma frequency under 0.2 eV may be mostly the k-mesh's noise.", "The remaining notes are on the crystal's structure and ground state.", "The ground state's bands, in r²SCAN+rVV10, touch or overlap only slightly, and that functional can close a real gap."]}, "run_times": {"this_property": ["r²SCAN+rVV10 single point with band energies, 16 runs (12 atoms, 140 k-points): from 15 s (bands at 64 k-points) to 2.0 min (bands at 1,866 k-points) on 16 vCPUs (AMD EPYC), summing to 14 min.", "BoltzTraP2, band interpolation and Boltzmann transport, 4 runs (12 atoms, 4 bands): from 2 s (64 irreducible k-points) to 6 s (1,197 irreducible k-points) on 4 vCPUs (AMD EPYC), summing to 12 s.", "BoltzTraP2, band interpolation and Boltzmann transport, 2 runs (12 atoms, 4 bands): 30 s (3,245 irreducible k-points) and 4.0 min (9,329 irreducible k-points) on 32 vCPUs (AMD EPYC).", "Together these used 6.3 vCPU-hours."]}}